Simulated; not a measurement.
{"formula": "Nb3Si2", "space_group": "P4/mbm", "property": "vacancy", "of": {"defect": "Si vacancy", "charge": 0}, "method": {"name": "r²SCAN supercell, relaxed in a fixed cell", "program": "dft", "known_error": "In 25 pure metals the vacancy's energy was 0.3 eV from the measured one on average and up to 1.1 eV off; no alloy or metallic compound was checked, and of magnetic compounds only two oxides, whose O vacancies were 0.3 and 0.9 eV too high."}, "notes": ["It is in a supercell of 60 atoms that repeats every 9.5 Å.", "In the compound the chemical potential of Si is at most its element's, and wherever it is lower, the vacancy costs less by as much."], "structure": {"cell": {"a": 6.732, "c": 3.502}, "sites": [["Nb", "2a", 0, 0, 0], ["Nb", "4h", 0.1718, 0.6718, 0.5], ["Si", "4g", 0.3729, 0.8729, 0]], "relaxed_in": "r²SCAN", "starting_structure": "a calculated one from the Materials Project"}, "values": {"formation_energy_with_its_atom_put_in_its_element_eV": 2.26, "the_same_with_no_atom_moved_eV": 2.5, "element_as": "Si (space group Fd-3m)", "change_of_net_moment_muB": 0.0}, "ground_state": {"method": "r²SCAN", "program": "dft", "energy_above_hull_meV_per_atom": 16, "magnetic_order": "none"}, "notes_on_the_results": {"notes": ["Relaxing moves the nearest atoms: 1 Si by 0.16 Å inwards; 8 Nb by 0.01 Å outwards on average.", "The final run's finer k-points lowered the vacancy's energy by 0.11 eV, which is included. A learned potential (PET-OMat) gave DFT its first guess, and found no other low minimum by pushing the atoms around this vacancy."]}, "run_times": {"this_property": ["The learned potential PET-OMat, relaxations of a supercell with a vacancy (59 atoms, 1 defect position): 26 s on 16 vCPUs (AMD EPYC).", "r²SCAN relaxation in a fixed cell, 2 runs (3×3×3 k-mesh, 4 steps): 34 s (60 atoms) and 42 s (59 atoms) on 16 vCPUs (AMD EPYC).", "r²SCAN single point, 4 runs (59 atoms): from 31 s (3×3×3 k-mesh) to 92 s (150 k-points) on 16 vCPUs (AMD EPYC), summing to 3.9 min.", "r²SCAN single point, 2 runs (10 atoms): 8 s (162 k-points) and 17 s (900 k-points) on 4 vCPUs (AMD EPYC).", "Together these used 91 vCPU-minutes.", "Its runs, timed or not, include those on the perfect crystal, but not any shared ones behind its element's energy."]}}